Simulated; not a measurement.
{"formula": "La2O2Te", "space_group": "I4/mmm", "property": "point defect", "of": {"defect": "O vacancy"}, "method": {"name": "DD-RSH-CAM supercell at one k-point, with the atoms held where r²SCAN left them after a search in PBEsol, and corrected for its size", "program": "VASP 6.6.1, with our DFT code for the band gap and the permittivities, and pydefect 0.10.1 for the correction", "known_error": "Seven anion vacancies' levels were 0.2 eV from measured ones on average."}, "notes": ["Charges from +2 to 0 were calculated, in a supercell of 60 atoms whose images lie 11.7 Å apart. There, at one mean-value k-point, away from Γ, VASP relaxed five defect structures with PBEsol, and then, with r²SCAN, the best at each charge that the defect held. A relaxation stops, often at its first step in the second functional, once it is predicted to gain under 4 meV more in the first or 8 meV in the second, and that gain is counted. One that runs out of steps may have up to 50 meV left. The size correction (after Kumagai and Oba) uses a static permittivity of 16 to 24 by axis.", "In our tests on nine oxides of Zn, Cd or main-group metals, DD-RSH-CAM's gap was always wider than the measured one, by 0.7 eV on average. So this gap may be too wide, and levels may lie nearer one edge or both than is given.", "The remaining notes are on the crystal's structure and ground state.", "The gap in r²SCAN is typically 20 to 30% too narrow, by our tests.", "With spin–orbit coupling a gap in r²SCAN is usually too narrow, so it needn't be nearer the real one than the gap without."], "caution": "Some of these results are doubtful; see the notes after them.", "values": {"host_band_gap_eV": 3.06, "stable_charges": [2, 1, 0], "further_charges_may_be_stable": true, "transition_levels": [{"charges": "+2/+1", "above_valence_band_eV": 1.07, "below_conduction_band_eV": 1.99}, {"charges": "+1/0", "above_valence_band_eV": 2.18, "below_conduction_band_eV": 0.88}]}, "structure": {"cell": {"a": 4.131, "c": 13.159}, "sites": [["La", "4e", 0, 0, 0.3409], ["O", "4d", 0, 0.5, 0.25], ["Te", "2a", 0, 0, 0]], "relaxed_in": "r²SCAN", "starting_structure": "a measured one from the Crystallography Open Database"}, "ground_state": {"method": "r²SCAN", "program": "our DFT code", "energy_above_hull_meV_per_atom": 0, "magnetic_order": "none"}, "notes_on_the_results": {"notes": ["VASP then ran DD-RSH-CAM on three of the defect's structures and on the perfect cell, with the atoms held. Those are the states that were stable in r²SCAN or might become so, and the hybrid hasn't tested any other charge. The valence-band top is the perfect cell's highest level, moved by r²SCAN's step from its k-point to the true top, and the gap of 3.1 eV is DD-RSH-CAM's by our DFT code. These values leave out spin–orbit coupling, which narrows the ground state's gap by 0.19 eV. DD-RSH-CAM's share of exact exchange falls from 100% at short range to 16% at long range, which is the inverse of the crystal's electronic permittivity, and is half way between at 0.4 Å.", "As the Fermi level rises through the gap, the defect's charge goes from +2 to +1, then 0. (+2/+1) lies 1.07 eV above the valence-band top and 1.99 eV below the conduction-band bottom. (+1/0) lies 2.18 eV above the valence-band top and 0.88 eV below the conduction-band bottom. No negative state was found to be stable in the gap.", "Counting from the valence-band top, the study from r²SCAN's energies, in HSE06's gap of 2.8 eV, has (+2/+1) at 0.94 eV; (+1/0) at 2.05 eV. That puts (+2/+1) 1.84 eV and (+1/0) 0.72 eV below HSE06's conduction-band bottom.", "At a charge of +2, its 4 nearest La (at first 2.39 Å away) move about 0.25 Å outwards. At a charge of +1, with one unpaired electron and 91% of the atoms' spin on four La, its 4 nearest La (at first 2.39 Å away) move about 0.1 Å outwards. At a charge of 0, its 4 nearest La (at first 2.39 Å away) move about 0.05 Å outwards.", "Much of the conduction-band bottom lies on La, whose 4f levels r²SCAN misplaces, so the defect's levels are less sure than usual. No run was made at a negative charge, since the search stops where PBEsol shows no level of the defect's own for more electrons, so such a state isn't ruled out."]}, "run_times": {"this_property": ["Our DFT code, r²SCAN DFPT permittivity and Born charges with their ground state (5 atoms, 147 k-points, further k-points of its own for the field's response): 31 s on 4 vCPUs (AMD EPYC).", "Our DFT code, RPA@r²SCAN dielectric matrix at one q-point with its ground state (5 atoms, 9 k-points, 1,008 empty bands, 150 eV screening cutoff): 8 s on 16 vCPUs (AMD EPYC).", "Our DFT code, DD-RSH-CAM single point (5 atoms, 147 k-points): 26 s on 16 vCPUs (AMD EPYC).", "Our DFT code, DD-RSH-CAM's screened stand-in single point with band energies (5 atoms, 147 k-points, bands at 4 k-points): 47 s on 16 vCPUs (AMD EPYC).", "Our DFT code, r²SCAN single point (5 atoms, 100 k-points): 5 s on 4 vCPUs (AMD EPYC).", "Our DFT code, HSE06 single point with band energies (5 atoms, 147 k-points, bands at 4 k-points): 54 s on 16 vCPUs (AMD EPYC).", "Our DFT code, r²SCAN single point with band energies (5 atoms, 147 k-points, bands at 4 k-points): 6 s on 4 vCPUs (AMD EPYC).", "Our DFT code, r²SCAN DFPT Γ-point phonons, permittivity and Born charges with their ground state (5 atoms, 147 k-points, further k-points of its own for the field's response): 46 s on 4 vCPUs (AMD EPYC).", "pydefect, finite-size charge corrections, 7 runs: 2 to 3 s each on 4 vCPUs, summing to 15 s.", "Its runs, timed or not, include those on the perfect crystal, and the semilocal search for the defect's structures."]}}